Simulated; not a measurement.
{"formula": "VOF2", "space_group": "P1", "property": "magnetic ground state among collinear orders", "method": {"name": "r²SCAN+U (U = 1 eV on V)", "program": "dft", "known_error": "On oxides and halides with a U in our tests, it told rightly whether a magnet has a net moment or is an antiferromagnet in 158 of 184, missed measured ordered moments by 0.3 μB on average, and gave an order to 10 of 11 that really have none. Its competing phases and elements may have used any of our builds. Put on one zero, their energies agreed within 0.13 meV per atom in nine of ten, but about one magnetic run in fifty ended in another state."}, "notes": ["The moments are spins alone, and a site's is that within a sphere whose radius is about 0.4 of its atom's shortest bond.", "A label such as V1 counts that element's sites, in the structure's order.", "In our tests on five chlorides and bromides, the gap in r²SCAN with a U was up to 1.5 eV too narrow. We have tested no fluoride, whose gap may be several eV too narrow.", "With a U, an order of the d orbitals can distort a crystal far more than it really does."], "caution": "Some of these results are doubtful; see the notes after them.", "structure": {"cell": {"a": 5.115, "b": 5.13, "c": 13.118, "alpha": 89.2, "beta": 89.74, "gamma": 60.23}, "sites": [["V", "1a", 0, 0, 0], ["V", "1a", 0.0259, 0.9787, 0.5051], ["V", "1a", 0.3261, 0.316, 0.3429], ["V", "1a", 0.3804, 0.3306, 0.8347], ["V", "1a", 0.6473, 0.6307, 0.1712], ["V", "1a", 0.7239, 0.643, 0.6671], ["O", "1a", 0.1241, 0.2318, 0.4201], ["O", "1a", 0.3731, 0.7253, 0.09], ["O", "1a", 0.4456, 0.5426, 0.758], ["O", "1a", 0.6024, 0.4154, 0.2543], ["O", "1a", 0.7083, 0.2181, 0.9266], ["O", "1a", 0.9316, 0.7202, 0.591], ["F", "1a", 0.0157, 0.5831, 0.2542], ["F", "1a", 0.0332, 0.3657, 0.7585], ["F", "1a", 0.1062, 0.6341, 0.9266], ["F", "1a", 0.2897, 0.055, 0.9237], ["F", "1a", 0.2945, 0.6488, 0.4223], ["F", "1a", 0.3487, 0.9092, 0.5952], ["F", "1a", 0.4348, 0.9898, 0.248], ["F", "1a", 0.6302, 0.9556, 0.7638], ["F", "1a", 0.7032, 0.0492, 0.417], ["F", "1a", 0.7561, 0.3075, 0.589], ["F", "1a", 0.7882, 0.8927, 0.095], ["F", "1a", 0.9542, 0.3178, 0.093]], "relaxed_in": "r²SCAN+U (U = 1 eV on V)", "starting_structure": "a calculated one from the Materials Project"}, "values": {"magnetic_order": "ferrimagnetic", "kind_of_order_is_decided_in_this_method": false, "net_moment_μB_per_formula_unit": 0.33, "magnetisation_T": 0.078, "site_moments_μB": {"V1": -0.83, "V2": 1.38, "V3": 0.86, "V6": 0.85, "V4": -0.7, "O1": -0.17, "O6": -0.17, "O5": 0.15, "O3": 0.11}, "list_of_orders_from_another_structure_or_filling": [{"order": "spins opposed in none of the V–V pairs at 3.60 Å, all at 3.67 Å, none at 3.72 Å, none at 3.76 Å, all at 3.83 Å, none at 3.86 Å and 2/5 at 5.20 Å", "energy_meV_per_magnetic_atom": -1.2}, {"order": "spins opposed in all of the V–V pairs at 3.60 Å, none at 3.67 Å, all at 3.72 Å, none at 3.76 Å, all at 3.83 Å, none at 3.86 Å and 4/5 at 5.20 Å", "energy_meV_per_magnetic_atom": -0.9}, {"order": "spins opposed in all of the V–V pairs at 3.60 Å, half at 3.67 Å, none at 3.72 Å, all at 3.76 Å, all at 3.83 Å, all at 3.86 Å and 3/5 at 5.20 Å", "energy_meV_per_magnetic_atom": -0.5}, {"order": "parallel spins", "energy_meV_per_magnetic_atom": 0}]}, "ground_state": {"method": "r²SCAN+U", "program": "dft", "energy_above_hull_meV_per_atom": 31}, "notes_on_the_results": {"notes": ["By their coarse meshes of k-points, the list's energies can be several meV off.", "The runs in the list of orders had another structure, spin state or filling of the orbitals than the ground state, so their energies don't measure the coupling of its spins.", "The crystal's relaxation began in space group P-1 with 24 atoms in the primitive cell, and didn't keep that symmetry.", "The crystal lies 31 meV per atom above another structure of this formula, one from our own calculations in space group Cc.", "The magnetic order is undecided, since the order that was lowest in rougher runs has no final run on this structure. The values are for the lowest that has one. Spins are parallel out to 3.52 Å, and opposed in all of the V4–V6 pairs at 3.63 Å and in all at 3.65 Å. The pairs that O or F bridges at over 140° are V–O–V at 3.50 to 3.63 Å (154 to 159°), 1/4 opposed; and V–F–V at 3.66 to 3.81 Å (143 to 157°), 1/7 opposed.", "This is the lowest state found from 19 collinear starts. The list's distances and energies, per magnetic atom, are from rougher runs with fewer k-points, on the structure to which parallel spins first relaxed. The order that ends lowest has all at 3.60 Å, none at 3.67 Å, all at 3.72 Å, none at 3.76 Å, all at 3.83 Å, none at 3.86 Å and 2/3 at 5.20 Å opposed. With the two compared states relaxed and with the full k-points, this state lies 0.9 meV per magnetic atom below parallel spins. The order that is lowest in the list ends 29 meV per magnetic atom above this one. It seems to lack the change of structure that this one has. So that difference may be no coupling of the spins, and the pattern of the opposed spins is in doubt. The list leaves out further states, from +1.0 up. The atoms that count as magnetic here are 5/6 of the V.", "Parallel spins gain 29 meV per magnetic atom by a distortion that changes the crystal's symmetry, to which an opposed order led, and the comparison allows for that.", "The electrons with a U may settle in several states, and this is the lowest that a search found in this cell. The orbitals with a U have less symmetry than the starting structure, and the atoms were free to follow."]}}